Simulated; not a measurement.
{"formula": "PdCu9Au2", "space_group": "P4/mmm", "property": "relaxed structure and formation energy", "method": {"name": "r²SCAN", "program": "dft", "known_error": "On alloys and other crystals with few anions or none in our tests, it missed measured formation enthalpies by 0.05 eV per atom and volumes by 1.5% on average. Its competing phases and elements may have used any of our builds. Put on one zero, their energies agreed within 0.13 meV per atom in nine of ten, but about one magnetic run in fifty ended in another state."}, "notes": ["A learned potential took the relaxation's first steps, and DFT finished it. No distortion of lower symmetry was looked for, except any that an order of spins or orbitals brings, so the crystal may be unstable against one.", "The values with spin–orbit coupling rest on a further run, with no atom moved. All the others leave it out.", "The hull is built from a list of measured and predicted phases of these elements, in the same method. Most of those were relaxed by a learned potential and then loosely by DFT, which in a few left the potential's cell as it was.", "In our tests the cohesive energies of 22 transition metals missed by 0.4 eV per atom on average, and a compound carries its elements' errors in proportion.", "The states at the Fermi level are averaged over about 0.1 eV.", "A label such as Cu1 counts that element's sites, in the structure's order.", "The formation energy is relative to fcc Pd (ferromagnetic in r²SCAN, unlike the real metal; the moments lower that metal by about 10 meV per Pd atom), fcc Cu and fcc Au.", "Our list of phases has no other structure of this formula, so none was compared."], "structure": {"cell": {"a": 3.715, "c": 11.125}, "sites": [["Pd", "1a", 0, 0, 0], ["Cu", "1c", 0.5, 0.5, 0], ["Cu", "2e", 0, 0.5, 0.5], ["Cu", "2h", 0.5, 0.5, 0.3303], ["Cu", "4i", 0, 0.5, 0.1622], ["Au", "2g", 0, 0, 0.3311]], "relaxed_in": "r²SCAN", "before_relaxation": {"source": "a calculated one from the Alexandria database", "space_group": "P4/mmm", "cell": {"a": 3.779, "c": 11.17}, "sites": [["Pd", "1a", 0, 0, 0], ["Cu", "1c", 0.5, 0.5, 0], ["Cu", "2e", 0, 0.5, 0.5], ["Cu", "2h", 0.5, 0.5, 0.3306], ["Cu", "4i", 0, 0.5, 0.1622], ["Au", "2g", 0, 0, 0.3311]]}}, "values": {"formation_energy_eV_per_atom": -0.067, "energy_above_hull_meV_per_atom": 0, "cohesive_energy_eV_per_atom": 3.9, "band_gap_eV": 0.0, "states_at_fermi_level_per_eV_per_atom": 0.22, "unenhanced_sommerfeld_coefficient_mJ_per_K2_per_mol_of_atoms": 0.51, "density_g_per_cm3": 11.6, "volume_Å3_per_atom": 12.79, "magnetic_order": "none", "formation_energy_with_spin_orbit_eV_per_atom": -0.075, "band_gap_with_spin_orbit_eV": 0.0, "states_at_fermi_level_with_spin_orbit_per_eV_per_atom": 0.22, "dimensions_of_bonding": 3, "is_polar": false, "nearest_neighbours_Å": {"Cu–Cu": 2.59, "Pd–Cu": 2.59, "Cu–Au": 2.63}, "neighbours": {"Pd": "12 Cu (8 at 2.59 and 4 at 2.63 Å) [cuboctahedron]", "Cu1": "8 Cu at 2.59 Å and 4 Pd at 2.63 Å [cuboctahedron]", "Cu2": "8 Cu (4 at 2.63 and 4 at 2.65 Å) and 4 Au at 2.64 Å [cuboctahedron]", "Cu3": "4 Au at 2.63 Å and 8 Cu (4 at 2.64 and 4 at 2.65 Å) [cuboctahedron]", "Cu4": "2 Pd at 2.59 Å, 8 Cu (2 at 2.59, 4 at 2.63 and 2 at 2.64 Å) and 2 Au at 2.64 Å [cuboctahedron]", "Au": "12 Cu (4 at 2.63 and 8 at 2.64 Å) [cuboctahedron]"}, "shortest_distances_of_other_pairs_Å": {"Pd–Au": 3.68, "Pd–Pd": 3.71, "Au–Au": 3.71}, "lowest_mixture_of_other_formulas": [{"formula": "PdCu12Au3", "space_group": "P4/mmm", "share_of_atoms": 0.667, "formation_energy_eV_per_atom": -0.061, "structure_is_from": "Alexandria"}, {"formula": "PdCu6Au", "space_group": "P4/mmm", "share_of_atoms": 0.333, "formation_energy_eV_per_atom": -0.079, "structure_is_from": "Alexandria"}], "energy_above_that_mixture_meV_per_atom": 0}, "notes_on_the_results": {"notes": ["The relaxed crystal is itself among the listed phases, one from Alexandria.", "No lower state came from starting with parallel spins."]}, "run_times": {"relaxation_and_ground_state": ["The learned potential PET-MAD, first guess at the structure, which DFT may not use (12 atoms): 9 s on 4 vCPUs (Intel Xeon).", "r²SCAN single point, 5 runs (12 atoms): from 12 s (196 k-points, light settings) to 26 s (588 k-points) on 4 vCPUs, summing to 91 s.", "r²SCAN relaxation (12 atoms, 256 k-points, 6 steps): 11 s on 16 vCPUs (AMD EPYC).", "r²SCAN single point with band energies (12 atoms, 288 k-points, bands at 149 k-points): 15 s on 16 vCPUs (AMD EPYC).", "r²SCAN single point with density of states (12 atoms, 128 k-points, 1,024-point k-mesh for the density of states): 26 s on 4 vCPUs (AMD EPYC).", "r²SCAN+SOC single point with density of states (12 atoms, 128 k-points, 1,024-point k-mesh for the density of states): 34 s on 16 vCPUs (AMD EPYC).", "Together these used 24 vCPU-minutes."]}}